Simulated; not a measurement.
{"material": "amorphous SiO₂/largely crystalline HfO₂ with an oxide layer of 75% Nb and 25% Li", "family": "dipole layers between amorphous silica and largely crystalline hafnia", "design": {"dopant": "Li", "codopant": "Nb", "share": 75}, "added_cations_1e14_per_cm2": {"Li": 1.81, "Nb": 5.44}, "method": "Learned potentials made this structure. NEP89 quenched the two films, and PET-MAD relaxed them, and then, with every mass set to 25 u, melted the middle of the stack at 5000 K, held it at 3200 K for 4.5 ps, cooled it to 1400 K in 9 ps and then to 100 K, and relaxed it. r²SCAN at 500 eV (PAW, Γ point, dipole correction) then relaxed it for up to 12 steps, towards 0.12 eV/Å. Atoms tagged 0 stayed where the potentials put them, and those tagged 2 moved as one body. The undoped stacks' and crystalline oxides' values were calculated beforehand in the DFT code, with the same PAW files. A threshold shift is the vacuum step of a blank, which is the same stack with a layer of HfO₂, less this stack's.", "check_against_measurements": "This method missed its check: for six elements, differences between mean shifts were 0.32 V off, where 0.25 was allowed and predicting no change gives 0.44. That supports a large change's direction, and not its size. The other quantities are unchecked. No measured shift was compared for Li. No measured shift was compared for Nb.", "limits": "There is no silicon channel, gate metal or fixed charge, and the layer was put at the interface by hand. The potentials have no explicit long-range electrostatics. PET-MAD's energies favour large dipoles more than r²SCAN's do, so it probably exaggerates differences between layers. The slab's free faces can set its gap. The melt's height is fixed by an assumed volume for each oxide, which the added thickness mostly repeats.", "note": "This is one small glass. Its step scatters from glass to glass by 0.6 to 1.2 V, depending on the layer, so only the mean of many is a prediction. A state's shares are as the DFT code divides it among the atoms, and another division would give other shares.", "zero_of_the_shifts": "The blank only adds HfO₂ to HfO₂, which should shift nothing, yet its vacuum step lies 0.26 ± 0.05 V from that of the stack with no layer, for an unknown cause. So the zero of these shifts is unsure by about that much, and those from the blank were mostly more negative than the measured ones.", "threshold_shift_of_all_cells_V": {"mean": -0.38, "standard_error": 0.066, "cells": 128, "mean_from_the_stack_with_no_layer": -0.116}, "r2SCAN": {"vacuum_step_hafnia_less_silica_eV": -0.183, "slab_gap_eV": 3.189, "highest_filled_state_shares": {"Si": 0.0, "O": 0.95, "Hf": 0.05, "Nb": 0.0, "Li": 0.0}, "lowest_empty_state_shares": {"Si": 0.0, "O": 0.33, "Hf": 0.06, "Nb": 0.61, "Li": 0.0}, "threshold_shift_V": -0.778, "largest_force_left_eV_per_angstrom": 0.044, "dopants": {"Li": {"effective_coordination_number": 3.2, "oxygen_bond_angstrom": 1.956, "share_of_its_oxygens_on_Si": 0.71, "share_of_its_oxygens_on_Hf": 0.0}, "Nb": {"effective_coordination_number": 4.84, "oxygen_bond_angstrom": 1.936, "share_of_its_oxygens_on_Si": 0.27, "share_of_its_oxygens_on_Hf": 0.6}}, "Si_O_Si_bridges": 44, "oxygens_on_one_Si": 8, "O_O_bonds": 0}, "structure_from_the_learned_potentials": {"cell_angstrom": [10.5, 10.5, 29.0], "elements": "Si O Si O O Si Si O Si O O O O Si O Si O O O O Si O Si O O Si Si Si O O O O Si O O Si O O O Si O O O Si O Si O O O O O O O Si Si O O O O O O O Si Si Si O Si O O Si O O Hf Hf Hf Hf Hf O O O Hf Hf O Hf Hf O O O O O O Hf O O O O O O Hf Hf O Hf O O O O O O Hf O O O Hf O Hf O Hf Hf O O O O O Hf O Hf O O O O O Hf Hf O Hf Hf O O O O O O O O O O O O O O O Nb Nb Nb O O O Nb O O O Nb O Nb O O Li Li", "tags": "111100101001000000000101111000010101001010100010101100110001111111110011222122222111221121121212111112121112121222121121221212121221122121112122111111111111111111111111", "positions_angstrom": [[7.231, 4.788, 9.154], [5.65, 2.851, 12.819], [2.97, 1.448, 10.566], [1.102, 9.779, 13.019], [0.617, 8.298, 5.786], [5.634, 7.336, 8.467], [5.817, 4.053, 11.767], [6.863, 6.361, 8.916], [10.452, 10.299, 12.025], [8.092, 10.269, 7.862], [0.619, 5.64, 5.922], [4.924, 8.182, 9.691], [3.835, 1.949, 5.296], [0.667, 4.243, 6.752], [4.625, 6.351, 7.641], [8.202, 0.136, 6.268], [4.425, 3.103, 7.537], [7.179, 9.641, 5.456], [0.771, 4.534, 8.35], [8.822, 2.155, 8.497], [4.677, 1.736, 8.376], [6.27, 3.94, 10.164], [8.435, 2.931, 7.13], [2.438, 8.825, 9.83], [6.934, 4.997, 12.418], [2.845, 4.462, 11.417], [5.646, 8.769, 12.887], [1.352, 7.004, 6.382], [7.817, 1.752, 6.145], [5.42, 7.312, 5.294], [9.778, 3.491, 6.43], [0.087, 9.725, 10.501], [3.579, 0.453, 5.939], [7.717, 6.294, 14.571], [2.006, 3.444, 6.319], [3.85, 8.985, 10.657], [9.753, 10.49, 5.788], [1.272, 7.04, 8.016], [4.224, 8.413, 12.131], [5.799, 8.831, 5.861], [3.727, 0.104, 11.072], [2.869, 7.014, 5.834], [2.042, 4.651, 12.833], [7.788, 0.97, 8.911], [6.238, 1.427, 8.7], [0.658, 9.84, 6.284], [8.649, 4.803, 9.916], [2.009, 0.063, 5.729], [0.146, 6.356, 10.262], [0.725, 9.852, 7.893], [8.03, 0.806, 10.502], [8.96, 9.86, 12.463], [3.978, 0.544, 7.517], [3.627, 3.347, 6.142], [7.596, 6.354, 12.971], [1.772, 0.938, 9.613], [5.976, 8.555, 7.454], [4.214, 4.76, 5.543], [7.401, 4.099, 7.653], [10.26, 4.017, 11.646], [6.592, 3.961, 15.422], [4.115, 2.203, 9.775], [9.628, 5.398, 11.076], [1.217, 5.869, 9.172], [7.717, 0.335, 12.074], [4.379, 4.795, 11.661], [1.263, 9.892, 9.416], [9.033, 6.362, 12.217], [4.566, 9.791, 5.378], [4.319, 6.324, 6.038], [2.422, 2.814, 11.325], [2.456, 5.335, 10.101], [6.685, 4.392, 22.174], [9.273, 2.639, 23.272], [4.022, 9.641, 23.265], [4.649, 2.644, 19.631], [9.275, 9.638, 23.27], [8.126, 0.892, 23.698], [5.276, 6.14, 21.689], [2.554, 6.141, 21.885], [1.439, 4.392, 22.176], [4.917, 6.07, 19.511], [3.657, 9.37, 17.847], [2.315, 0.699, 18.162], [9.272, 6.138, 23.272], [5.316, 4.394, 23.649], [3.914, 7.866, 19.875], [6.388, 0.728, 20.048], [0.066, 7.894, 23.638], [1.208, 7.756, 20.128], [0.252, 0.51, 15.474], [1.439, 7.892, 22.168], [3.493, 6.159, 18.002], [8.124, 4.392, 23.7], [3.9, 4.45, 19.9], [0.065, 4.387, 23.646], [6.203, 2.704, 18.336], [9.037, 1.037, 19.81], [2.354, 7.809, 18.518], [4.637, 9.94, 16.017], [1.137, 9.454, 18.16], [6.688, 7.887, 22.17], [0.058, 1.457, 11.998], [2.552, 2.644, 21.888], [1.166, 0.929, 20.072], [0.406, 3.784, 17.542], [1.099, 4.385, 20.004], [0.027, 2.634, 21.69], [10.398, 2.686, 19.488], [7.806, 6.138, 21.878], [6.445, 7.919, 19.748], [5.273, 2.65, 21.689], [6.689, 0.892, 22.17], [2.552, 9.642, 21.877], [10.188, 9.82, 19.542], [5.315, 0.893, 23.637], [9.965, 2.261, 16.284], [5.013, 9.617, 19.509], [8.126, 7.884, 23.698], [8.655, 9.777, 18.027], [7.801, 2.643, 21.884], [2.875, 7.895, 23.695], [3.815, 0.767, 19.62], [4.022, 2.643, 23.275], [9.267, 7.935, 19.656], [1.436, 0.891, 22.171], [6.553, 7.631, 16.658], [2.875, 0.89, 23.696], [2.989, 0.827, 16.236], [0.024, 9.643, 21.685], [5.316, 7.892, 23.641], [7.515, 1.001, 18.389], [7.744, 7.991, 18.225], [2.875, 4.395, 23.705], [4.024, 6.142, 23.274], [10.25, 6.095, 19.575], [5.275, 9.637, 21.682], [8.668, 2.773, 17.974], [6.061, 5.382, 17.798], [6.486, 4.574, 20.094], [0.031, 6.137, 21.691], [6.044, 10.126, 17.733], [0.066, 0.887, 23.644], [7.798, 9.639, 21.888], [10.438, 3.254, 14.544], [5.5, 9.058, 14.444], [8.529, 6.029, 18.102], [2.147, 1.761, 13.718], [2.546, 4.475, 16.05], [4.748, 6.111, 14.914], [0.375, 1.386, 17.859], [1.83, 0.084, 14.661], [2.193, 4.528, 17.754], [0.879, 2.994, 13.011], [6.684, 7.587, 12.528], [9.049, 4.344, 19.87], [7.819, 1.586, 13.07], [7.577, 4.33, 18.572], [2.939, 2.744, 18.308], [1.007, 6.305, 18.009], [2.925, 9.144, 15.102], [6.678, 2.297, 14.53], [6.305, 10.073, 12.127], [6.247, 5.941, 15.785], [8.095, 1.698, 15.788], [5.449, 1.169, 15.234], [3.125, 5.265, 14.459], [9.57, 2.507, 10.625]]}, "structure_after_r2SCAN": {"cell_angstrom": [10.5, 10.5, 29.0], "elements": "Si O Si O O Si Si O Si O O O O Si O Si O O O O Si O Si O O Si Si Si O O O O Si O O Si O O O Si O O O Si O Si O O O O O O O Si Si O O O O O O O Si Si Si O Si O O Si O O Hf Hf Hf Hf Hf O O O Hf Hf O Hf Hf O O O O O O Hf O O O O O O Hf Hf O Hf O O O O O O Hf O O O Hf O Hf O Hf Hf O O O O O Hf O Hf O O O O O Hf Hf O Hf Hf O O O O O O O O O O O O O O O Nb Nb Nb O O O Nb O O O Nb O Nb O O Li Li", "tags": "111100101001000000000101111000010101001010100010101100110001111111110011222122222111221121121212111112121112121222121121221212121221122121112122111111111111111111111111", "positions_angstrom": [[7.177, 4.774, 9.145], [5.48, 2.672, 12.657], [2.947, 1.412, 10.572], [1.063, 9.685, 12.741], [0.617, 8.298, 5.786], [5.634, 7.336, 8.467], [5.707, 3.944, 11.699], [6.863, 6.361, 8.916], [10.336, 10.25, 11.887], [8.092, 10.269, 7.862], [0.619, 5.64, 5.922], [4.881, 8.188, 9.649], [3.835, 1.949, 5.296], [0.667, 4.243, 6.752], [4.625, 6.351, 7.641], [8.202, 0.136, 6.268], [4.425, 3.103, 7.537], [7.179, 9.641, 5.456], [0.771, 4.534, 8.35], [8.822, 2.155, 8.497], [4.677, 1.736, 8.376], [6.164, 3.927, 10.091], [8.435, 2.931, 7.13], [2.361, 8.789, 9.836], [6.872, 4.796, 12.397], [2.759, 4.426, 11.442], [5.575, 8.593, 12.772], [1.352, 7.004, 6.382], [7.817, 1.752, 6.145], [5.42, 7.312, 5.294], [9.778, 3.491, 6.43], [-0.074, 9.706, 10.353], [3.579, 0.453, 5.939], [7.505, 6.151, 14.536], [2.006, 3.444, 6.319], [3.785, 8.948, 10.626], [9.753, 10.49, 5.788], [1.272, 7.04, 8.016], [4.129, 8.292, 12.056], [5.799, 8.831, 5.861], [3.702, 0.057, 11.06], [2.869, 7.014, 5.834], [1.928, 4.57, 12.845], [7.788, 0.97, 8.911], [6.238, 1.427, 8.7], [0.658, 9.84, 6.284], [8.58, 4.736, 9.922], [2.009, 0.063, 5.729], [0.04, 6.35, 10.223], [0.725, 9.852, 7.893], [7.976, 0.779, 10.494], [8.882, 9.762, 12.393], [3.978, 0.544, 7.517], [3.627, 3.347, 6.142], [7.486, 6.184, 12.93], [1.738, 0.899, 9.642], [5.976, 8.555, 7.454], [4.214, 4.76, 5.543], [7.401, 4.099, 7.653], [10.254, 3.965, 11.55], [6.419, 3.693, 15.339], [4.09, 2.158, 9.773], [9.576, 5.345, 11.052], [1.168, 5.877, 9.183], [7.624, 0.219, 12.027], [4.301, 4.743, 11.645], [1.21, 9.87, 9.412], [8.954, 6.231, 12.242], [4.566, 9.791, 5.378], [4.319, 6.324, 6.038], [2.372, 2.78, 11.299], [2.369, 5.349, 10.156], [6.172, 4.068, 21.883], [8.759, 2.315, 22.981], [3.509, 9.317, 22.974], [4.201, 2.32, 19.34], [8.762, 9.315, 22.979], [7.612, 0.568, 23.407], [4.763, 5.816, 21.398], [2.041, 5.817, 21.594], [0.925, 4.068, 21.885], [4.455, 5.801, 19.208], [3.223, 9.071, 17.594], [1.875, 0.356, 17.938], [8.758, 5.814, 22.98], [4.803, 4.071, 23.358], [3.432, 7.564, 19.626], [5.92, 0.436, 19.754], [-0.447, 7.57, 23.347], [0.711, 7.442, 19.832], [-0.048, 0.297, 15.127], [0.926, 7.568, 21.877], [3.085, 5.94, 17.675], [7.611, 4.068, 23.409], [3.363, 4.157, 19.394], [-0.448, 4.063, 23.355], [5.748, 2.38, 18.03], [8.575, 0.728, 19.513], [1.901, 7.51, 18.248], [4.348, 9.646, 15.812], [0.673, 9.125, 17.869], [6.174, 7.563, 21.879], [-0.078, 1.405, 11.903], [2.038, 2.32, 21.597], [0.682, 0.594, 19.782], [0.025, 3.434, 17.322], [0.619, 4.074, 19.737], [-0.486, 2.31, 21.399], [9.938, 2.372, 19.2], [7.293, 5.814, 21.587], [5.973, 7.592, 19.49], [4.76, 2.326, 21.398], [6.176, 0.568, 21.879], [2.038, 9.318, 21.586], [9.723, 9.498, 19.251], [4.802, 0.569, 23.346], [9.582, 1.958, 16.04], [4.558, 9.312, 19.255], [7.612, 7.561, 23.407], [8.213, 9.443, 17.75], [7.288, 2.32, 21.592], [2.362, 7.572, 23.404], [3.358, 0.439, 19.401], [3.509, 2.319, 22.984], [8.782, 7.608, 19.398], [0.923, 0.568, 21.88], [5.963, 7.363, 16.497], [2.362, 0.566, 23.405], [2.66, 0.571, 16.054], [-0.489, 9.319, 21.394], [4.803, 7.568, 23.35], [7.097, 0.703, 18.086], [7.289, 7.684, 17.983], [2.362, 4.071, 23.414], [3.511, 5.818, 22.983], [9.78, 5.783, 19.285], [4.761, 9.314, 21.391], [8.245, 2.503, 17.703], [5.608, 5.084, 17.543], [5.942, 4.199, 19.799], [-0.482, 5.813, 21.4], [5.632, 9.814, 17.494], [-0.448, 0.563, 23.353], [7.285, 9.315, 21.597], [10.163, 3.086, 14.399], [5.411, 8.846, 14.326], [8.067, 5.719, 17.795], [2.005, 1.645, 13.618], [2.26, 4.088, 15.936], [4.517, 5.776, 14.588], [-0.091, 1.024, 17.577], [1.621, -0.074, 14.474], [1.837, 4.218, 17.628], [0.759, 2.898, 12.968], [6.586, 7.393, 12.391], [8.55, 4.049, 19.602], [7.653, 1.441, 13.058], [7.106, 4.005, 18.298], [2.447, 2.347, 18.12], [0.592, 5.956, 17.758], [2.694, 8.923, 14.81], [6.358, 2.039, 14.423], [6.243, 9.9, 12.022], [5.933, 5.682, 15.588], [7.671, 1.267, 15.698], [5.045, 0.938, 15.018], [2.774, 5.153, 14.501], [9.522, 2.504, 10.537]]}, "run_times": ["melt and quench of 2 cells with the learned potential PET-MAD, 64 runs (168 atoms): 2,368 to 6,025 s each on 4 vCPUs (AMD EPYC, Intel Xeon).", "r²SCAN relaxation, 128 runs (168 atoms): 86 to 1,017 s each on 16 vCPUs (AMD EPYC, Intel Xeon).", "HSE06 single point, 4 runs (168 atoms): 381 to 480 s each on 16 vCPUs (AMD EPYC)."]}